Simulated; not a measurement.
{"formula": "Ta5Nb2W", "space_group": "Pbam", "property": "Bader charges", "method": {"name": "r²SCAN, with Bader's analysis of the density", "program": "our DFT code", "known_error": "In our tests on over 100 crystals, our DFT code's and VASP's mean charges of an element differed by 0.01 e in the median, and by about 0.3 e at most, in perchlorates, where our DFT code's match a calculation with all the electrons."}, "notes": ["Sites are numbered by element in the order of the structure's list, and are given only where an element's atoms differ by 0.05 e or more.", "A Bader charge is not an oxidation state: in a salt it's usually smaller, and in an alloy it also counts how the atoms share the space.", "Our own script averages the atoms' charges, and gives any maximum of the density on a bond between two like atoms of a non-metal or metalloid to those atoms.", "Electrons between the atoms, as in an electride, count as an atom's unless the density has a maximum there.", "The values leave out spin–orbit coupling."], "structure": {"cell": {"a": 5.59, "b": 10.927, "c": 4.676}, "sites": [["Ta", "2a", 0, 0, 0], ["Ta", "4g", 0.1461, 0.2535, 0], ["Ta", "4h", 0.1586, 0.6128, 0.5], ["Nb", "4h", 0.157, 0.8705, 0.5], ["W", "2c", 0, 0.5, 0]], "relaxed_in": "r²SCAN", "starting_structure": "a calculated one from the Alexandria database"}, "values": {"mean_charges_e": {"Ta": 0.15, "Nb": 0.14, "W": -1.05}, "charges_of_unlike_sites_e": {"Ta1": 0.2, "Ta2": 0.12, "Ta3": 0.16}, "mean_basin_volumes_Å3": {"Ta": 17.7, "Nb": 16.9, "W": 20.8}}, "ground_state": {"method": "r²SCAN", "program": "our DFT code", "energy_above_hull_meV_per_atom": 64, "magnetic_order": "none"}, "run_times": {"this_property": ["Our DFT code, r²SCAN single point with Bader charges (16 atoms, 336 k-points): 27 s on 16 vCPUs (AMD EPYC)."]}}